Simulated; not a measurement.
{"formula": "GdY3Fe4O12", "space_group": "Pm", "property": "relaxed structure and formation energy", "method": {"name": "r²SCAN+U (U = 2.5 eV on Fe)", "program": "dft", "known_error": "On oxides and halides with a U in our tests, it missed measured formation enthalpies by 0.03 eV per atom and volumes by 1% on average. Its competing phases and elements may have used any of our builds. Put on one zero, their energies agreed within 0.13 meV per atom in nine of ten, but about one magnetic run in fifty ended in another state."}, "notes": ["A learned potential took the relaxation's first steps, and DFT finished it. No distortion of lower symmetry was looked for, except any that an order of spins or orbitals brings, so the crystal may be unstable against one.", "The hull is built from a list of measured and predicted phases of these elements, in the same method. Most of those were relaxed by a learned potential and then loosely by DFT, which in a few left the potential's cell as it was.", "The energies of the metals with a U, and of O₂, F₂ and Cl₂, each have a shift that is fitted to measured formation enthalpies.", "A label such as Y1 counts that element's sites, in the structure's order.", "Our list of phases has no other structure of this formula, so none was compared.", "The relaxed crystal is itself among the listed phases, one from the Materials Project.", "In our tests on oxides, the gap in r²SCAN with a U missed measured ones by 0.5 eV on average, and was about as often too wide as too narrow.", "r²SCAN+U can choose the wrong magnetic order, or give one to a crystal that really has none."], "caution": "Some of these results are doubtful; see the notes after them.", "values": {"formation_energy_eV_per_atom": -2.856, "energy_above_hull_meV_per_atom": 1, "band_gap_eV": 2.68, "gap_is_direct": true, "least_direct_gap_eV": 2.68, "density_g_per_cm3": 6.14, "volume_Å3_per_atom": 11.36, "magnetic_order": "ferrimagnetic", "kind_of_order_is_decided_in_this_method": false, "net_moment_μB_per_formula_unit": 7.0, "dimensions_of_bonding": 3, "is_polar": true, "nearest_neighbours_Å": {"Fe–O": 2.0, "Y–O": 2.23, "Gd–O": 2.27}, "neighbours": {"Gd": "8 O at 2.27 to 2.71 Å [1 more O at 3.17 Å]", "Y1, Y2 and Y3": "8 O at 2.23 to 2.72 Å [1 more O at 3.20 to 3.21 Å]", "Fe1 and Fe2": "6 O at 2.00 to 2.04 Å [FeO₆ octahedron]", "O1 and O2": "2 Fe at 2.01 to 2.02 Å (144 to 145° apart), 1 Gd at 2.27 to 2.34 Å and 1 Y at 2.23 to 2.29 Å", "O3 and O4": "2 Fe at 2.01 Å (143° apart) and 2 Y at 2.23 to 2.30 Å", "O5": "2 Fe at 2.00 and 2.03 Å (146° apart), 1 Gd at 2.30 Å and 2 Y at 2.49 and 2.69 Å", "O6": "2 Fe at 2.01 and 2.04 Å (144° apart), 2 Y at 2.28 and 2.69 Å and 1 Gd at 2.52 Å", "O7": "2 Fe at 2.01 and 2.04 Å (145° apart) and 3 Y (1 at 2.28, 1 at 2.48 and 1 at 2.72 Å)", "O8": "2 Fe at 2.01 and 2.03 Å (145° apart), 2 Y at 2.28 and 2.50 Å and 1 Gd at 2.71 Å"}, "shortest_distances_of_other_pairs_Å": {"Y–Fe": 3.08, "Gd–Fe": 3.1, "Y–Y": 3.72, "Gd–Y": 3.72, "Fe–Fe": 3.8}, "lowest_mixture_of_other_formulas": [{"formula": "YFeO3", "space_group": "Pnma", "share_of_atoms": 0.75, "formation_energy_eV_per_atom": -2.871, "structure_is_from": "the Materials Project"}, {"formula": "GdFeO3", "space_group": "Pnma", "share_of_atoms": 0.25, "formation_energy_eV_per_atom": -2.815, "structure_is_from": "the Materials Project"}], "energy_above_that_mixture_meV_per_atom": 1}, "structure": {"cell": {"a": 5.3, "b": 7.642, "c": 5.607, "beta": 89.97}, "sites": [["Gd", "1a", 0.0004, 0, 0.0009], ["Y", "1a", 0.4636, 0, 0.4986], ["Y", "1b", 0.5011, 0.5, 0.6341], ["Y", "1b", 0.964, 0.5, 0.1358], ["Fe", "2c", 0.4824, 0.2512, 0.0666], ["Fe", "2c", 0.9831, 0.2509, 0.5672], ["O", "1a", 0.5875, 0, 0.1066], ["O", "1a", 0.8705, 0, 0.6022], ["O", "1b", 0.0953, 0.5, 0.5263], ["O", "1b", 0.3695, 0.5, 0.0246], ["O", "2c", 0.1784, 0.1951, 0.2652], ["O", "2c", 0.2912, 0.1937, 0.761], ["O", "2c", 0.6777, 0.3087, 0.3694], ["O", "2c", 0.7895, 0.3083, 0.8706]], "relaxed_in": "r²SCAN+U (U = 2.5 eV on Fe)", "before_relaxation": {"source": "a calculated one from the Materials Project", "space_group": "Pm", "cell": {"a": 5.357, "b": 7.731, "c": 5.661, "beta": 90.04}, "sites": [["Gd", "1a", 0, 0, 0], ["Y", "1a", 0.4636, 0, 0.4986], ["Y", "1b", 0.5003, 0.5, 0.6345], ["Y", "1b", 0.964, 0.5, 0.1349], ["Fe", "2c", 0.4826, 0.2507, 0.0661], ["Fe", "2c", 0.9825, 0.2505, 0.5672], ["O", "1a", 0.5913, 0, 0.1081], ["O", "1a", 0.8681, 0, 0.6043], ["O", "1b", 0.0968, 0.5, 0.5246], ["O", "1b", 0.3674, 0.5, 0.0244], ["O", "2c", 0.1759, 0.1929, 0.2622], ["O", "2c", 0.2925, 0.1927, 0.7588], ["O", "2c", 0.6751, 0.3091, 0.3717], ["O", "2c", 0.7903, 0.3095, 0.8721]]}}, "notes_on_the_results": {"notes": ["Through its 8 O, Gd shares faces with 2 Fe, edges with 4 Y and 4 Fe, and corners with 6 Y and 2 Fe. Through its 8 O, Y1 shares faces with 2 Fe, edges with 2 Gd, 2 Y and 4 Fe, and corners with 2 Gd, 4 Y and 2 Fe. Through its 8 O, Y2 shares faces with 2 Fe, edges with 4 Y and 4 Fe, and corners with 4 Gd, 2 Y and 2 Fe. Through its 8 O, Y3 shares faces with 2 Fe, edges with 2 Gd, 2 Y and 4 Fe, and corners with 6 Y and 2 Fe. Through its 6 O, Fe1 shares faces with 2 Y, edges with 2 Gd and 2 Y, and corners with 2 Y and 6 Fe (Fe–O–Fe 143 to 146°). Through its 6 O, Fe2 shares faces with 1 Gd and 1 Y, edges with 4 Y, and corners with 1 Gd, 1 Y and 6 Fe (Fe–O–Fe 143 to 146°).", "The formation energy is relative to ferromagnetic hcp Gd, hcp Y (ferromagnetic in r²SCAN, unlike the real metal; the moments lower that metal by about 40 meV per Y atom), Fe's fitted energy and O₂'s fitted energy.", "The magnetic order is undecided, since most of the net moment is that of Gd spins, alone or in chains or layers, on which the other spins' couplings largely cancel, and no order was obtained that differs only in that these alternate.", "Occupations of the d shells' natural orbitals, out of 1 for each spin, with U = 2.5 eV on Fe: Fe1, majority 1.00 × 3, 0.99 × 2 and minority 0.28, 0.27, 0.10, 0.09 × 2; Fe2, majority 1.00 × 3, 0.99 × 2 and minority 0.28, 0.27, 0.10, 0.09 × 2.", "The band gap is direct, at the zone-boundary point k = (0.5, 0.5, 0). Both edges of the gap belong to the majority spin. Here k is in the reciprocal axes of the conventional cell."]}, "run_times": {"relaxation_and_ground_state": ["The learned potential PET-OMat, first guess at the structure, which DFT may not use (20 atoms): 10 s on 4 vCPUs (AMD EPYC).", "r²SCAN+U single point, 4 runs (20 atoms, spin-polarised): from 23 s (36 k-points) to 6.3 min (180 k-points) on 4 vCPUs, summing to 9.1 min.", "r²SCAN+U relaxation, 2 runs (20 atoms, 36 k-points, spin-polarised, 5 steps): 52 to 53 s each on 4 vCPUs (Intel Xeon).", "r²SCAN+U single point, 9 runs (20 atoms, spin-polarised, light settings): from 29 s (36 k-points) to 52 s (54 k-points) on 4 vCPUs (Intel Xeon), summing to 5.9 min.", "r²SCAN+U single point, 35 runs (spin-polarised, light settings): from 12 s (20 atoms, 36 k-points) to 47 s (40 atoms, 18 k-points) on 16 vCPUs, summing to 16 min.", "r²SCAN+U single point with band energies (20 atoms, 180 k-points, bands at 157 k-points, spin-polarised): 6 s on one H100 GPU.", "r²SCAN+U single point with band energies (20 atoms, 180 k-points, bands at 46 k-points, spin-polarised): 3.9 min on 4 vCPUs (Intel Xeon 6975P-C).", "Together these used 5.6 vCPU-hours and 6 s of an H100."]}}